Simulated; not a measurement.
{"formula": "Y6InSi2", "space_group": "Immm", "property": "electric field gradients and quadrupole couplings", "method": {"name": "r²SCAN", "program": "dft", "known_error": "In our tests on 74 crystals, none a known magnet or with a U, 83 quadrupole couplings lay typically 10% from the measured ones, but small ones can be far off, and in four salts with nearly degenerate d orbitals Fe's Mössbauer splittings were mostly 1.6 to 3 times too large."}, "notes": ["The gradients are for atoms at rest. Vzz is the tensor's principal value of largest size. A coupling is the size of eQVzz/h, for the isotope's tabulated quadrupole moment Q (Stone, IAEA, INDC(NDS)-0833, 2021). A site's number counts its element's sites in the structure's order.", "Spin–orbit coupling is left out, which can move the gradients at and beside In. In our tests it moved some heavy elements' by next to nothing, and Bi's in Bi₂Se₃ by over half.", "The gradients are those of the magnetic state, whose order, uneven filling of the orbitals or slight distortion can give a site a gradient or an asymmetry that the structure's symmetry forbids. Where it makes a site's atoms differ, the largest is given. An NQR line leaves out the hyperfine field of that order, which would split it."], "caution": "Some of these results are doubtful; see the notes after them.", "structure": {"cell": {"a": 9.545, "b": 9.712, "c": 10.349}, "sites": [["Y", "8l", 0, 0.2025, 0.2398], ["Y", "8m", 0.2982, 0, 0.3206], ["Y", "8n", 0.2767, 0.1827, 0], ["In", "2a", 0, 0, 0], ["In", "2c", 0.5, 0.5, 0], ["Si", "4g", 0, 0.3682, 0], ["Si", "4j", 0.5, 0, 0.1156]], "relaxed_in": "r²SCAN", "starting_structure": "a calculated one from the Alexandria database"}, "values": {"sites": {"Y1": {"Vzz_1e21_V_per_m2": -4.82, "asymmetry": 0.88}, "Y2": {"Vzz_1e21_V_per_m2": 4.43, "asymmetry": 0.39}, "Y3": {"Vzz_1e21_V_per_m2": -4.52, "asymmetry": 0.19}, "In1": {"Vzz_1e21_V_per_m2": -4.53, "asymmetry": 0.44, "Vzz_axis": "along b", "isotope": "115In", "quadrupole_coupling_size_MHz": 84.6, "highest_NQR_line_MHz": 13.9}, "In2": {"Vzz_1e21_V_per_m2": -7.69, "asymmetry": 0.43, "Vzz_axis": "along c", "isotope": "115In", "quadrupole_coupling_size_MHz": 144, "highest_NQR_line_MHz": 23.6}, "Si1": {"Vzz_1e21_V_per_m2": 3.46, "asymmetry": 0.5}, "Si2": {"Vzz_1e21_V_per_m2": -2.44, "asymmetry": 0.32}}}, "ground_state": {"method": "r²SCAN", "program": "dft", "energy_above_hull_meV_per_atom": 9, "magnetic_order": "ferromagnetic"}, "notes_on_the_results": {"notes": ["By Löwdin's projections, In1's p orbital along the axis of Vzz holds 0.84 electrons, and the two across it 0.90 each on average; In2's p orbital along the axis of Vzz holds 1.03 electrons, and the two across it 0.95 each on average. These counts move charge from anions to cations, so they compare only between sites with like neighbours, and to about 0.03 electron. In our tests an imbalance of under 0.2 electron followed the gradient poorly.", "At Y1, Y2, Y3, Si1 and Si2, a coarser mesh of k-points may change the gradient by up to a quarter, or by 0.04 × 10²¹ V/m² where it is small.", "Where the asymmetry is near 1, Vzz's sign and axis say little.", "The remaining notes are on the crystal's structure and ground state.", "DFT often gives a metal weak moments that the real one lacks, so this one's may not be real."]}, "run_times": {"this_property": ["r²SCAN single point with electric field gradients, 2 runs (18 atoms, spin-polarised): 49 s (192 k-points) and 93 s (384 k-points) on 16 vCPUs (AMD EPYC).", "r²SCAN single point (18 atoms, 192 k-points, spin-polarised): 65 s on 16 vCPUs (AMD EPYC).", "Together these used 55 vCPU-minutes."]}}